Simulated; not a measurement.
{"material": "amorphous Ta₀.₆Ga₀.₄O₂.₁ on Si", "family": "amorphous insulators on silicon, germanium and other cubic channels", "design": {"channel": "Si", "host": "Ta", "guest": "Ga", "share": 0.4, "nitrogen": 0}, "what": "one cell of amorphous Ta₀.₆Ga₀.₄O₂.₁", "formula": "Ga14Ta20O71", "method": "Quenched from the melt with the learned potential PET-MAD, which also gave the vibrations, and relaxed with its cell in r²SCAN (our DFT code). The gap with vibrations is from one snapshot, so its difference from the gap at rest is noisy. A gap is at Γ. It passes over one filled level for every 20 anions, and up to as many empty ones that are spread over fewer than ten atoms. The optical permittivity is from r²SCAN in VASP.", "check_against_measurements": {"summary": "This method failed its check, against internal photoemission from one group on 12 channels and photoemission from seven groups on silicon. Between channels, a change in the insulator's conduction edge over the channel's valence edge was 0.68 eV off (root mean square), where 0.5 was allowed and predicting no change gives 0.70. A change of insulator was 0.69 eV off for electrons, against 0.64, and 0.87 for holes, against 0.92. Without silica, both were about twice as far off as predicting no change. Against internal photoemission, the conduction edges of insulators other than silica lay 0.5 eV too low on silicon, on average, and 0.5 eV too high on germanium. Barriers for holes were 0.7 eV too high on average, and Al₂O₃'s and HfO₂'s on silicon 0.9 to 2.3 eV too high. Nine of the alloy channels weren't compared, SiGe among them. The channel's gap, which the barrier for electrons subtracts, is unchecked, as are the density, the permittivity and the bonds.", "properties": {}}, "caveats": ["By our own rule, a cell is partly crystallised if its cations' strongest Bragg peak is over half a perfect crystal's. Glassy ones have 0.15 to 0.4 of it, and some lie between.", "The hybrid's gaps of these glasses can miss those of real films by about 2 eV either way. Silica's is 9.9 eV against a measured 8.9 (Afanas'ev and Stesmans, 2000)."], "quench_ps": 14.7, "partly_crystallised": false, "density_g_cm3": 6.063, "optical_permittivity_zz": 3.541, "gap_ev": {"r2scan": 4.204, "hse06": 5.31, "dielectric_dependent_pbe0": 6.386, "dielectric_dependent_pbe0_with_vibrations": 6.338}, "cations": {"Ga": {"anions_around": 4.357, "median_bond_angstrom": 1.861}, "Ta": {"anions_around": 5.65, "median_bond_angstrom": 1.962}}, "largest_force_left_ev_angstrom": 0.046, "structure_from_learned_potential": {"lattice_angstrom": [[11.598, 0.0, 0.0], [0.0, 11.598, 0.0], [0.0, 0.0, 11.598]], "sites_fractional": [["Ta", 0.1793, 0.12, 0.6747], ["O", 0.4696, 0.3951, 0.1576], ["Ta", 0.1311, 0.8933, 0.0838], ["Ta", 0.432, 0.699, 0.9538], ["Ga", 0.6705, 0.8497, 0.3374], ["O", 0.0832, 0.0248, 0.7537], ["O", 0.9998, 0.3077, 0.8187], ["Ta", 0.8619, 0.2275, 0.8024], ["O", 0.9088, 0.9003, 0.6615], ["O", 0.2176, 0.371, 0.973], ["Ta", 0.3111, 0.2439, 0.9498], ["O", 0.5295, 0.2796, 0.4496], ["O", 0.5532, 0.7483, 0.3263], ["O", 0.8789, 0.072, 0.4849], ["O", 0.8645, 0.6595, 0.0435], ["O", 0.9933, 0.7844, 0.182], ["O", 0.6798, 0.4007, 0.0256], ["Ga", 0.5247, 0.4268, 0.0131], ["O", 0.4781, 0.8584, 0.8951], ["O", 0.1885, 0.6052, 0.6321], ["O", 0.6214, 0.6494, 0.5305], ["Ta", 0.02, 0.6194, 0.0312], ["O", 0.8704, 0.3801, 0.1706], ["Ga", 0.8346, 0.7917, 0.1263], ["Ga", 0.3564, 0.7894, 0.2397], ["O", 0.4562, 0.0615, 0.4911], ["Ta", 0.5044, 0.6244, 0.4241], ["O", 0.2466, 0.9373, 0.9851], ["O", 0.8346, 0.8432, 0.8863], ["O", 0.9535, 0.5521, 0.3163], ["O", 0.0204, 0.9057, 0.3994], ["O", 0.1681, 0.3436, 0.2913], ["O", 0.6864, 0.2963, 0.2469], ["O", 0.4346, 0.9239, 0.2082], ["Ga", 0.248, 0.6839, 0.4902], ["O", 0.6665, 0.7948, 0.7472], ["O", 0.0712, 0.5088, 0.1359], ["Ta", 0.0077, 0.4004, 0.25], ["Ga", 0.6951, 0.0352, 0.1492], ["O", 0.0035, 0.9758, 0.9948], ["O", 0.7047, 0.2581, 0.8461], ["O", 0.5409, 0.1654, 0.715], ["Ga", 0.1969, 0.7293, 0.7356], ["Ga", 0.9201, 0.219, 0.5199], ["O", 0.1014, 0.1407, 0.3749], ["Ta", 0.3593, 0.9351, 0.5692], ["O", 0.3859, 0.592, 0.5422], ["O", 0.1944, 0.017, 0.5352], ["Ga", 0.1102, 0.4071, 0.8624], ["O", 0.2555, 0.8045, 0.5982], ["O", 0.8027, 0.7849, 0.2818], ["O", 0.2754, 0.1746, 0.0857], ["O", 0.287, 0.0969, 0.2975], ["Ta", 0.4437, 0.0385, 0.3181], ["Ta", 0.5403, 0.3303, 0.2869], ["O", 0.6049, 0.7149, 0.9727], ["O", 0.1232, 0.6925, 0.3956], ["O", 0.6414, 0.0104, 0.8738], ["O", 0.3212, 0.994, 0.7213], ["O", 0.9025, 0.7427, 0.4819], ["Ta", 0.9759, 0.7101, 0.3426], ["O", 0.2255, 0.4003, 0.5013], ["O", 0.4589, 0.5419, 0.9359], ["O", 0.321, 0.9128, 0.4037], ["Ta", 0.7633, 0.2828, 0.0911], ["Ga", 0.6345, 0.7888, 0.5987], ["O", 0.44, 0.3852, 0.6446], ["O", 0.7179, 0.8811, 0.4931], ["O", 0.0415, 0.248, 0.1525], ["O", 0.7257, 0.8965, 0.073], ["O", 0.4875, 0.8452, 0.5844], ["Ta", 0.1617, 0.9894, 0.3631], ["O", 0.373, 0.715, 0.0993], ["Ga", 0.9663, 0.1148, 0.0978], ["Ga", 0.1821, 0.1973, 0.2123], ["O", 0.8274, 0.1172, 0.176], ["Ga", 0.1325, 0.2865, 0.4436], ["O", 0.6272, 0.997, 0.2904], ["Ta", 0.6651, 0.845, 0.8978], ["O", 0.8786, 0.0709, 0.8078], ["O", 0.6396, 0.1561, 0.0521], ["O", 0.0758, 0.2178, 0.5893], ["Ta", 0.5787, 0.1571, 0.8822], ["O", 0.2081, 0.8642, 0.23], ["O", 0.0708, 0.8008, 0.7982], ["Ta", 0.2938, 0.4677, 0.624], ["O", 0.423, 0.0986, 0.9166], ["O", 0.9722, 0.3266, 0.4087], ["O", 0.3097, 0.2029, 0.5941], ["O", 0.2313, 0.1871, 0.8198], ["O", 0.5417, 0.4871, 0.3563], ["O", 0.0384, 0.5441, 0.8935], ["O", 0.0869, 0.0285, 0.1871], ["Ga", 0.3605, 0.9609, 0.8768], ["O", 0.22, 0.415, 0.7513], ["O", 0.4834, 0.1774, 0.2501], ["Ta", 0.885, 0.9124, 0.5087], ["O", 0.8769, 0.2208, 0.9887], ["O", 0.8373, 0.2595, 0.6449], ["O", 0.3116, 0.7118, 0.8422], ["Ta", 0.9642, 0.9209, 0.8237], ["O", 0.1253, 0.7408, 0.0171], ["O", 0.4709, 0.2992, 0.9303], ["Ta", 0.4654, 0.2341, 0.5901], ["O", 0.3507, 0.6839, 0.359]]}, "structure_after_r2scan": {"lattice_angstrom": [[11.739, 0.338, -0.042], [0.338, 11.729, 0.044], [-0.042, 0.044, 11.409]], "sites_fractional": [["Ta", 0.176, 0.1166, 0.6748], ["O", 0.4612, 0.3999, 0.159], ["Ta", 0.1372, 0.8885, 0.0791], ["Ta", 0.4477, 0.7045, 0.9539], ["Ga", 0.6721, 0.8504, 0.3415], ["O", 0.082, 0.0295, 0.7565], ["O", 0.9761, 0.319, 0.8245], ["Ta", 0.8507, 0.2308, 0.7997], ["O", 0.9141, 0.907, 0.6552], ["O", 0.2096, 0.3751, 0.9603], ["Ta", 0.3063, 0.2463, 0.9466], ["O", 0.5079, 0.2873, 0.4525], ["O", 0.5717, 0.7409, 0.3331], ["O", 0.8771, 0.0698, 0.4746], ["O", 0.8681, 0.6706, 0.045], ["O", 0.002, 0.7751, 0.1853], ["O", 0.6695, 0.3902, 0.0287], ["Ga", 0.5164, 0.424, 0.0112], ["O", 0.4882, 0.8631, 0.8966], ["O", 0.1998, 0.6135, 0.6411], ["O", 0.6227, 0.6397, 0.5455], ["Ta", 0.0221, 0.6251, 0.0303], ["O", 0.859, 0.3818, 0.176], ["Ga", 0.8441, 0.7988, 0.1344], ["Ga", 0.3672, 0.7971, 0.2396], ["O", 0.4524, 0.0612, 0.4895], ["Ta", 0.5153, 0.6194, 0.4284], ["O", 0.2498, 0.9365, 0.9834], ["O", 0.8406, 0.8496, 0.8835], ["O", 0.9601, 0.5525, 0.3222], ["O", 0.0309, 0.9017, 0.4012], ["O", 0.1591, 0.3399, 0.289], ["O", 0.68, 0.2854, 0.2551], ["O", 0.4407, 0.9268, 0.2056], ["Ga", 0.2645, 0.6811, 0.4896], ["O", 0.6758, 0.7925, 0.7507], ["O", 0.0597, 0.5027, 0.1295], ["Ta", 0.999, 0.3999, 0.2494], ["Ga", 0.6955, 0.0367, 0.1531], ["O", 0.0055, 0.972, 0.9944], ["O", 0.6931, 0.2549, 0.8391], ["O", 0.5298, 0.159, 0.7153], ["Ga", 0.2089, 0.7397, 0.7378], ["Ga", 0.9179, 0.2131, 0.5123], ["O", 0.0991, 0.1408, 0.3737], ["Ta", 0.3634, 0.9327, 0.5671], ["O", 0.3881, 0.5721, 0.5325], ["O", 0.1955, 0.0147, 0.5347], ["Ga", 0.0907, 0.4095, 0.8564], ["O", 0.2676, 0.8036, 0.5944], ["O", 0.817, 0.808, 0.2928], ["O", 0.2663, 0.1782, 0.0816], ["O", 0.2831, 0.0955, 0.2923], ["Ta", 0.4414, 0.0436, 0.3148], ["Ta", 0.5345, 0.3321, 0.2894], ["O", 0.6157, 0.7167, 0.9771], ["O", 0.1397, 0.6795, 0.3953], ["O", 0.6427, 0.0098, 0.8739], ["O", 0.3224, 0.9942, 0.7206], ["O", 0.9198, 0.7414, 0.4887], ["Ta", 0.9919, 0.7054, 0.3485], ["O", 0.2112, 0.4071, 0.4935], ["O", 0.4699, 0.5478, 0.9294], ["O", 0.3261, 0.9157, 0.4], ["Ta", 0.761, 0.2787, 0.1005], ["Ga", 0.6422, 0.7818, 0.6007], ["O", 0.4177, 0.3723, 0.6607], ["O", 0.7217, 0.8752, 0.4987], ["O", 0.0323, 0.2445, 0.1517], ["O", 0.7293, 0.8988, 0.0759], ["O", 0.4953, 0.8438, 0.583], ["Ta", 0.1619, 0.989, 0.3612], ["O", 0.3881, 0.7189, 0.1006], ["Ga", 0.9641, 0.1106, 0.1011], ["Ga", 0.1754, 0.1974, 0.2109], ["O", 0.8257, 0.1133, 0.1806], ["Ga", 0.1285, 0.2856, 0.4468], ["O", 0.625, 0.9977, 0.2931], ["Ta", 0.6721, 0.8461, 0.9015], ["O", 0.8775, 0.0752, 0.8064], ["O", 0.6375, 0.1559, 0.0533], ["O", 0.0681, 0.2159, 0.5883], ["Ta", 0.5751, 0.1559, 0.8845], ["O", 0.2146, 0.8629, 0.2286], ["O", 0.0791, 0.8088, 0.7974], ["Ta", 0.2783, 0.4635, 0.6226], ["O", 0.4226, 0.0993, 0.92], ["O", 0.9658, 0.3259, 0.4064], ["O", 0.2955, 0.2026, 0.5822], ["O", 0.2297, 0.1879, 0.816], ["O", 0.5582, 0.4856, 0.3549], ["O", 0.033, 0.554, 0.8883], ["O", 0.0846, 0.022, 0.1873], ["Ga", 0.3652, 0.9637, 0.8792], ["O", 0.1866, 0.4067, 0.7327], ["O", 0.4772, 0.1825, 0.2512], ["Ta", 0.8866, 0.9112, 0.5003], ["O", 0.8682, 0.2147, 0.9909], ["O", 0.8324, 0.2543, 0.638], ["O", 0.3259, 0.7301, 0.8424], ["Ta", 0.9641, 0.9252, 0.8211], ["O", 0.1335, 0.7363, 0.0182], ["O", 0.4628, 0.2997, 0.9309], ["Ta", 0.449, 0.2287, 0.5904], ["O", 0.368, 0.6938, 0.3608]]}, "run_times": ["r²SCAN and HSE06 on the channel's crystal in our DFT code (8 atoms): 26 s on 16 vCPUs (Intel Xeon).", "melt, quench and vibrations of the glass with PET-MAD, 6 runs (105 atoms): 2,636 to 2,889 s each on 4 vCPUs (AMD EPYC).", "r²SCAN relaxation of the glass in our DFT code, 6 runs (105 atoms): 192 to 932 s each on 16 vCPUs (AMD EPYC, Intel Xeon).", "levels of the glass in our DFT code, once with HSE06 and twice with dielectric-dependent PBE0, 6 runs (105 atoms): 303 to 545 s each on 16 vCPUs (AMD EPYC, Intel Xeon).", "melt and quench of the insulator on the channel with PET-MAD, 10 runs (222 atoms): 634 to 1,440 s each on 16 vCPUs (AMD EPYC, Intel Xeon).", "r²SCAN relaxation of the stack in our DFT code, 10 runs (222 atoms): 136 to 588 s each on 16 vCPUs (AMD EPYC, Intel Xeon)."]}